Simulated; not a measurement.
{"formula": "CuBO2", "space_group": "I-42d", "property": "point defect", "of": {"defect": "Mg on Cu's site"}, "method": {"name": "r²SCAN supercell at one k-point, searched from several starting structures in PBEsol, corrected for its size, and set against HSE06's band edges", "program": "VASP 6.6.1, with our DFT code for the band edges and the permittivity, and pydefect 0.10.1 for the correction"}, "notes": ["Charges from +1 to −1 were calculated, in a supercell of 104 atoms whose images lie 9.7 Å apart. There, at one mean-value k-point, away from Γ, VASP relaxed ten defect structures with PBEsol, and then, with r²SCAN, the best at each charge that the defect held. A relaxation stops, often at its first step in the second functional, once it is predicted to gain under 4 meV more in the first or 8 meV in the second, and that gain is counted. One that runs out of steps may have up to 50 meV left. The size correction (after Kumagai and Oba) uses a static permittivity of 9.9 to 11.2 by axis.", "The remaining notes are on the crystal's structure and ground state.", "r²SCAN binds monovalent Cu in oxides too weakly against divalent Cu and the metal, by about 0.1 eV for each Cu atom in our test against measurement. So it makes Cu₂O unstable against CuO and Cu, though the real one is stable.", "r²SCAN puts Cu's and Ag's filled d levels too high, so such a compound's gap is typically 0.8 to 1.5 eV too narrow, and can close."], "caution": "Some of these results are doubtful; see the notes after them.", "values": {"host_band_gap_eV": 2.9, "stable_charges": [1, 0], "transition_levels": [{"charges": "+1/0", "above_valence_band_eV": 2.84, "below_conduction_band_eV": 0.07, "kind": "shallow donor"}], "formation_energy_with_fermi_level_at_valence_band_top_eV": {"+1": -0.17, "0": 2.66}, "formation_energy_with_fermi_level_in_mid_gap_eV": 1.28, "growth_for_these_energies": {"favours_the_defect": "most", "chemical_potentials_from_elements_at_0_K_eV": {"Mg": -4.68, "Cu": 0.0}, "in_equilibrium_with": ["the phases into which the crystal would decompose, in its place", "solid CuB₂O₄ from the Materials Project", "solid Mg₂B₂O₅ from the Materials Project", "solid MgB₄O₇ from the Materials Project"]}}, "structure": {"cell": {"a": 4.326, "c": 6.856}, "sites": [["Cu", "4a", 0, 0, 0], ["B", "4b", 0, 0, 0.5], ["O", "8d", 0.3694, 0.25, 0.125]], "relaxed_in": "r²SCAN", "starting_structure": "a guess, made by putting other elements into a known structure and scaling its cell"}, "ground_state": {"method": "r²SCAN", "program": "our DFT code", "energy_above_hull_meV_per_atom": 232, "magnetic_order": "none"}, "notes_on_the_results": {"notes": ["Aligned by the mean electrostatic potential, HSE06's valence-band top lies 1.43 eV below r²SCAN's, and its conduction-band bottom 0.35 eV above r²SCAN's, whose gap is 1.12 eV with the supercell's settings. Unless it is said below, a deep level stays put while those edges move, so its depth changes by that edge's shift.", "The level (+1/0) is shallow: no deeper state of its electron was found by a search that began in PBEsol, and a hydrogen-like model with a calculated band mass of 0.53 free-electron masses binds it by roughly 0.068 eV.", "At a charge of +1, it has 4 O at 2.01 Å, where Cu had 4 O at 2.11 Å.", "These energies put the crystal 232 meV per atom above its competing phases of other formulas, so it is taken as level with them, which narrows the chemical potentials' range or fixes them.", "At a charge of −1 the extra electrons spread widely from each of the search's usual starting structures that settled in PBEsol, whose conduction band lies too low. So four distorted starting structures were relaxed again at a k-point where that band lies 0.92 eV higher. None gave a settled structure with those electrons localised in the gap. A DX centre isn't ruled out.", "O₂ is taken as no richer than at 1000 K and 1 bar, and all else is at 0 K. With the Fermi level less than 0.17 eV above the valence-band top its energy is below zero, so it would form until it had pushed the Fermi level back. No growth is in equilibrium with so unstable a crystal. Its own atoms' chemical potentials are on average 0.23 eV higher than those that are used, and one element's may be many times that, which would shift the formation energies, but not the levels.", "Only the nearest neighbours are listed, so longer bonds may be left out. HSE06 often makes so wide a gap too narrow, by a few tenths of an eV or, in the widest, by over 2 eV, so levels may lie further from one edge or both than is given, and one just inside the true gap may be missed. The edges' error also passes into the formation energies of charged states, and of those with a shallow or localised carrier."], "on_the_method": {"known_error": "Twenty donors' levels were 0.15 eV from measured ones on average, but the seven deeper than 0.1 eV were 0.4 off and the worst 1.4; formation energies were 0.5 eV off for Schottky and Frenkel pairs, nearly all in halides, and a like calculation of neutral oxygen vacancies was 0.8 eV off."}}, "run_times": {"this_property": ["Our DFT code, r²SCAN single point (8 atoms, 128 k-points): 5 s on 4 vCPUs (AMD EPYC).", "Our DFT code, HSE06 single point with band energies (8 atoms, 245 k-points, bands at 1 k-point): 13 min on 16 vCPUs (AMD EPYC).", "Our DFT code, r²SCAN single point with band energies (8 atoms, 7×7×7 k-mesh, bands at 4 k-points): 8 s on 4 vCPUs (AMD EPYC).", "Our DFT code, r²SCAN DFPT Γ-point phonons, permittivity and Born charges with their ground state (8 atoms, 7×7×7 k-mesh, further k-points of its own for the field's response): 22 s on 16 vCPUs (AMD EPYC).", "pydefect, finite-size charge corrections, 9 runs: 2 s each on 4 vCPUs, summing to 18 s.", "Its runs, timed or not, include those on the perfect crystal, and any on an element, but not those behind its hull of competing phases."]}}